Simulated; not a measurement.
{"compound": "Ti2(C8H14NO2)2(OiPr)6", "formula": "C34H70N2O10Ti2", "g_per_mol": 762.7, "ligands_with_charges_guessed_from_their_bond_lengths": {"C8H14NO2": "COCCN=C(C)C=C(C)[O-], bound by 1 N and 1 O in the start", "OiPr": "CC(C)[O-], bound 4 by 1 O, 2 by 1 O to 2 metal atoms in the start"}, "crystal": "This packing is hypothetical. The start is the measured structure of Zr2(C8H14NO2)2(OiPr)6 (at 111 K, Banerjee et al., 2014, doi:10.1039/c3dt52335g; COD 7028789), with its Zr replaced by Ti. A real crystal of the compound, if there is one, may pack or join in another way, which would probably make it less volatile. As it's used here, it's in P-1 and is made of molecules, with 1 C34H70N2O10Ti2 in a primitive cell.", "method": "Plane-wave PAW DFT in VASP 6.6.1, at 520 eV, without spin–orbit coupling. rev-vdW-DF2 relaxed the crystal, with its cell and in its starting symmetry unless a mode at Γ proved clearly unstable, and the free molecule. r²SCAN-D4, r²SCAN+rVV10 and, in all but the dearest crystals, PBE0-D4 are single points on those structures. The compound is taken to stay this crystal and to evaporate whole: melting, other crystal forms, the loss of a ligand and decomposition weren't calculated, so a value doesn't show that it can be sublimed. Each molecule is in a cube that keeps it over 9 Å from its images, with a dipole correction. The crystal's k-mesh is 2×2×2 for its energies, in a primitive cell of 9.9×10.3×11.8 Å, and repeats over at least 10.5 Å for its relaxation. PBE0's exact exchange is cut off at 7 Å in both phases. No other size of molecule was tried in the vapour. Every method shares rev-vdW-DF2's harmonic vibrations. The crystal has no thermal expansion or disorder, which overstates the entropy of sublimation and the pressure. The gas is ideal, with one conformer and any mirror image. Above its melting point the real pressure is the liquid's, which is lower. The vibrations come from finite differences, of 0.007 Å in the gas and 0.007 Å in the crystal, in a cell of 236 atoms at one k-point, with Phonopy and no dipole–dipole correction. Imaginary modes count as real, and none as under 8 cm⁻¹. By our own approximation, each group that can turn has a weak further spring, so that its entropy tends to a free rotor's and doesn't grow without limit.", "known_errors": ["In a check against measurements, rev-vdW-DF2 met our marks for enthalpies and temperatures, but missed our mark for changes between like compounds. They're mostly halides, carbonyls, cyclopentadienyls and β-diketonates, with no amide or alkoxide. Some vibrations, single points and gases' shapes were redone after its first scores.", "On 69 measured crystals the enthalpy's mean error was 13% in rev-vdW-DF2, 13% in r²SCAN-D4, 19% in r²SCAN+rVV10 and 11% in PBE0-D4, with biases of +8%, +3%, +17% and +3%. Part of that is the measurements', as two of one compound differ by 13% on average, in the 39 that have several. In rev-vdW-DF2 the change between 92 like pairs was off by 14 kJ/mol (81% of its mean size), with the right sign in 40 of the 53 changes of 10 kJ/mol or more.", "On 29, the kelvins at which a measured pressure is reached were off by 8%, 12%, 8% and 12%, in that order of methods, and the pressures by a mean 1.0, 1.6, 1.0 and 1.7 powers of ten. For the 16 metal-organics, hypothetical packings included, log10 of the calculated pressure over the measured one averaged +1.2, +1.9, +0.1 and +2.4, and 9 M(acac)3's entropies of sublimation were 12 to 20% too high, which r²SCAN+rVV10's high enthalpies offset.", "Hypothetical packings were off by 24% in 25 enthalpies and 15% in 6 temperatures, in rev-vdW-DF2. The worst temperature, ZrBr4's, was off by -44%.", "A second DFT program, our DFT code, repeated 44 early crystals' static energies on the same structures. It differed by a mean 1.5% in r²SCAN+rVV10, but was always lower in rev-vdW-DF2: by 4 to 7% for compounds with carbon, and by up to 18% for halides.", "In small crystals, 680 eV (six tested) or finer grids (five) moved the static energies by 0.6% at most. Another 3 Å on the least vacuum and the mesh's least repeat (eleven) moved them by up to 0.3%, or 2% in SbI3. A larger cell for the vibrations moved six crystals' entropies by up to 1.6%, and their lowest optical modes by up to 7%, but in 39 whose first cell had forces of over 0.04 eV/Å it moved the entropy by up to 6%, and in 17 of those a low mode by 10 to 58%. ", "For a random 30 early molecules of over 35 atoms, a longer search of the gas's shapes, from another seed, gained at most 0.6 kJ/mol (0.3% of the static energy). "], "spin": {"net_unpaired_electrons": "0", "about": "No other spin was near it in its starting shape. The monomer's spin was chosen separately."}, "sublimation": [{"change": "Ti2(C8H14NO2)2(OiPr)6, crystal → Ti2(C8H14NO2)2(OiPr)6, gas", "static_energy_kJ_per_mol": {"rev-vdW-DF2": 190.7, "r²SCAN-D4": 162.2, "r²SCAN+rVV10": 199.8, "PBE0-D4": 147.9, "range": "51.9 kJ/mol, 30% of their mean size"}, "enthalpy_at_298_K_kJ_per_mol": {"rev-vdW-DF2": 188.6, "r²SCAN-D4": 160.1, "r²SCAN+rVV10": 197.6, "PBE0-D4": 145.8, "range": "51.8 kJ/mol, 30% of their mean size"}, "entropy_at_298_K_and_1_bar_J_per_mol_K": 326, "zero_point_change_kJ_per_mol": -4.1}, {"change": "1/2 Ti2(C8H14NO2)2(OiPr)6, crystal → TiC17H35NO5 (the monomer), gas", "static_energy_kJ_per_mol": {"rev-vdW-DF2": 137.8, "r²SCAN-D4": 123.9, "r²SCAN+rVV10": 152.2, "PBE0-D4": 103.1, "range": "49.1 kJ/mol, 38% of their mean size"}, "enthalpy_at_298_K_kJ_per_mol": {"rev-vdW-DF2": 132.9, "r²SCAN-D4": 119.0, "r²SCAN+rVV10": 147.3, "PBE0-D4": 98.2, "range": "49.1 kJ/mol, 39% of their mean size"}, "entropy_at_298_K_and_1_bar_J_per_mol_K": 342, "zero_point_change_kJ_per_mol": -7.9}], "vapour_pressure_over_the_crystal": {"°C": [0, 25, 50, 100], "log10_Pa": {"r²SCAN-D4": [0.1, 2.0, 3.6, 6.2], "r²SCAN+rVV10": [-5.3, -3.0, -1.0, 2.2], "PBE0-D4": [4.1, 5.6, 7.0, 9.1]}, "K_at_which_it_is_133_Pa_(1_Torr)": {"rev-vdW-DF2": 335, "r²SCAN-D4": 300, "r²SCAN+rVV10": 372, "PBE0-D4": 248, "range": "124 K, 40% of their mean size"}, "share_of_the_molecules_there": {"Ti2(C8H14NO2)2(OiPr)6": {"rev-vdW-DF2": 3.2e-10, "r²SCAN-D4": 1e-08, "r²SCAN+rVV10": 1.3e-08, "PBE0-D4": 1.4e-11}, "TiC17H35NO5 (the monomer)": {"rev-vdW-DF2": 1.0, "r²SCAN-D4": 1.0, "r²SCAN+rVV10": 1.0, "PBE0-D4": 1.0}}}, "parts_of_the_first_static_energy_kJ_per_mol": {"parting_the_rigid_molecules_in_rev-vdW-DF2": 215.0, "their_relaxing_in_the_gas_in_rev-vdW-DF2": -24.3, "the_D4_term_of_r²SCAN-D4": 127.0, "the_D4_term_of_PBE0-D4": 196.6}, "in_rev-vdW-DF2": {"mean_bonds_Å": {"relaxed_crystal": {"Ti–O": 1.969, "Ti–N": 2.235, "Ti to Ti (bridged, and perhaps no bond)": 3.38}, "gas": {"Ti–O": 1.963, "Ti–N": 2.269, "Ti to Ti (bridged, and perhaps no bond)": 3.33}}, "crystal": {"density_g_per_cm3": 1.28, "short_contacts_between_molecules_Å": {"C···H": 2.67, "H···H": 2.23, "O···H": 2.62}, "lowest_optical_modes_at_Γ_cm-1": "36 38 46 48 50 60 61 66 67 69 72 72", "space_group": "P-1", "hall_symbol": "-P 1", "cell_Å_and_degrees": [9.904, 10.278, 11.83, 109.568, 96.412, 114.277], "fractional_sites": "Ti 0.9672 0.9375 0.3432; O 0.2625 0.4355 0.3170; O 0.0587 0.8244 0.2280; O 0.8208 0.7334 0.3017; O 0.8704 0.9775 0.2288; O 0.8997 0.0366 0.4880; N 0.1889 0.1419 0.3666; C 0.3094 0.0087 0.2439; C 0.1836 0.8599 0.1922; C 0.3114 0.1458 0.3310; C 0.2176 0.5028 0.2428; C 0.1823 0.7269 0.0865; C 0.4638 0.2956 0.3794; C 0.8072 0.4789 0.2438; C 0.5831 0.5122 0.1577; C 0.6722 0.9755 0.0878; C 0.8324 0.8464 0.0075; C 0.7904 0.1989 0.4566; C 0.6178 0.9069 0.3895; C 0.1469 0.3686 0.3730; C 0.1969 0.2910 0.4460; C 0.7587 0.5827 0.2019; C 0.8300 0.9812 0.1117; C 0.7627 0.0560 0.4829; H 0.4133 0.0245 0.2143; H 0.1091 0.4137 0.1665; H 0.3112 0.5471 0.2016; H 0.2003 0.6015 0.3000; H 0.1230 0.6158 0.0959; H 0.2998 0.7504 0.0812; H 0.1163 0.7108 0.9967; H 0.4489 0.3888 0.3636; H 0.5469 0.2742 0.3323; H 0.5140 0.3394 0.4813; H 0.9341 0.5313 0.2713; H 0.7578 0.3602 0.1674; H 0.7667 0.4669 0.3246; H 0.5325 0.4978 0.2339; H 0.5313 0.3957 0.0781; H 0.5522 0.5893 0.1277; H 0.5822 0.8659 0.0859; H 0.6416 0.9786 0.9966; H 0.6729 0.0758 0.1615; H 0.9473 0.8542 0.0269; H 0.7467 0.7325 0.0022; H 0.8045 0.8499 0.9160; H 0.8046 0.1793 0.3624; H 0.6914 0.2218 0.4627; H 0.8956 0.3037 0.5259; H 0.6034 0.8054 0.4091; H 0.5151 0.9231 0.3963; H 0.6250 0.8803 0.2929; H 0.0356 0.2816 0.2993; H 0.1289 0.4624 0.4385; H 0.3134 0.3755 0.5122; H 0.1188 0.2666 0.5040; H 0.8073 0.5966 0.1240; H 0.9184 0.0942 0.1157; H 0.7467 0.0802 0.5771"}, "gas": {"Ti2(C8H14NO2)2(OiPr)6": {"search": "The learned potential OrbMol-v2 relaxed 40 shaken starts, with any groups turned, and no other isomer tried. DFT relaxed the shape that it has in the crystal's start, and the potential's lowest. The second ended lower, by 1.8 kJ/mol.", "ligand_atoms_at_bonding_distance": "Ti has 1 N and 5 O (×2)", "dipole_D": 0.49, "symmetry_within_0.3_Å": {"symmetry_number": 1, "is_chiral": true}, "lowest_modes_cm-1": "13 22 29 33 37 39 42 47 51 53 55 59", "structure_Å": "Ti -1.405 -0.363 -0.834; Ti 1.395 0.297 0.843; O -3.941 -2.613 2.383; O 3.787 2.911 -2.368; O -2.646 1.047 -1.535; O 2.839 -1.005 1.244; O -0.624 -0.263 -2.510; O -2.447 -1.811 -1.238; O 0.807 -0.085 2.550; O 2.334 1.797 1.303; O 0.169 -1.266 -0.008; O -0.310 1.141 0.176; N -2.763 -0.199 0.969; N 2.568 0.435 -1.104; C -4.470 1.187 -0.027; C 4.429 -0.982 -0.501; C -3.836 1.471 -1.219; C 3.992 -1.356 0.748; C -3.914 0.431 1.058; C 3.697 -0.165 -1.422; C -4.242 -3.998 2.480; C 4.213 4.264 -2.283; C -4.486 2.342 -2.262; C 4.812 -2.252 1.637; C -4.722 0.458 2.341; C 4.288 -0.095 -2.816; C -0.876 1.061 -4.508; C -0.754 -1.477 -4.572; C -3.394 -4.008 -1.359; C -4.634 -1.984 -2.227; C 0.761 -1.476 4.511; C 1.383 0.978 4.634; C 3.282 3.976 1.635; C 4.554 1.883 2.247; C 1.463 -2.792 -1.437; C 0.802 -3.437 0.930; C -0.551 3.524 -0.311; C -0.747 2.676 2.068; C -2.544 -2.383 2.181; C 2.408 2.766 -2.023; C -2.244 -0.893 2.153; C 1.959 1.315 -2.113; C -1.221 -0.246 -3.799; C -3.671 -2.517 -1.166; C 1.434 -0.303 3.802; C 3.555 2.515 1.279; C 0.426 -2.661 -0.329; C -0.970 2.372 0.592; H -5.455 1.625 0.132; H 5.388 -1.373 -0.839; H -3.953 -4.540 1.559; H -5.327 -4.087 2.627; H -3.719 -4.461 3.339; H 4.089 4.661 -1.257; H 5.277 4.288 -2.555; H 3.643 4.908 -2.981; H -3.843 3.214 -2.465; H -5.481 2.690 -1.955; H -4.572 1.782 -3.207; H 4.251 -3.177 1.848; H 5.779 -2.511 1.187; H 4.984 -1.755 2.607; H -4.868 -0.552 2.744; H -5.700 0.924 2.165; H -4.202 1.057 3.109; H 4.435 0.940 -3.147; H 5.247 -0.625 -2.849; H 3.607 -0.586 -3.533; H 0.211 1.136 -4.675; H -1.201 1.916 -3.897; H -1.380 1.117 -5.487; H 0.339 -1.447 -4.713; H -1.232 -1.521 -5.564; H -1.009 -2.392 -4.017; H -2.961 -4.183 -2.358; H -4.325 -4.591 -1.273; H -2.681 -4.378 -0.607; H -4.828 -0.914 -2.066; H -4.206 -2.122 -3.233; H -5.594 -2.522 -2.176; H 0.811 -2.381 3.886; H 1.258 -1.686 5.471; H -0.298 -1.246 4.713; H 0.339 1.235 4.877; H 1.939 0.849 5.577; H 1.825 1.815 4.075; H 2.881 4.047 2.659; H 4.211 4.567 1.582; H 2.547 4.423 0.949; H 4.753 0.839 1.971; H 4.160 1.909 3.276; H 5.506 2.435 2.222; H 2.471 -2.535 -1.080; H 1.481 -3.833 -1.799; H 1.200 -2.134 -2.278; H 0.012 -3.360 1.691; H 0.935 -4.502 0.679; H 1.734 -3.051 1.364; H 0.500 3.798 -0.137; H -1.174 4.407 -0.098; H -0.686 3.253 -1.369; H -1.064 1.829 2.693; H -1.344 3.560 2.344; H 0.312 2.883 2.280; H -2.218 -2.860 1.236; H -1.969 -2.842 3.013; H 2.243 3.150 -1.001; H 1.783 3.368 -2.717; H -2.610 -0.440 3.091; H -1.148 -0.786 2.161; H 2.131 0.942 -3.136; H 0.873 1.305 -1.966; H -2.322 -0.297 -3.678; H -4.117 -2.348 -0.164; H 2.494 -0.569 3.605; H 3.975 2.452 0.253; H -0.529 -3.059 -0.714; H -2.046 2.201 0.446"}, "TiC17H35NO5 (the monomer)": {"search": "The learned potential OrbMol-v2 relaxed 48 shaken starts, with its groups turned and its ligands swung about the metal. DFT relaxed the shape that it has in the crystal's start, and the potential's lowest. The second ended lower, by 9.5 kJ/mol. The potential then pulled loose donor atoms onto the metal, and searched again if that helped. DFT relaxed the result, which gained under 0.3 kJ/mol, if anything.", "net_unpaired_electrons": 0, "ligand_atoms_at_bonding_distance": "Ti has 1 N and 4 O", "dipole_D": 0.81, "symmetry_within_0.3_Å": {"symmetry_number": 1, "is_chiral": true}, "lowest_modes_cm-1": "11 17 21 27 34 35 38 41 47 57 59 66", "structure_Å": "Ti -0.280 0.231 -0.316; O 2.435 -2.390 2.581; O -1.362 0.999 1.150; O -1.701 0.640 -1.397; O -0.248 -1.580 -0.615; O 0.993 1.120 -1.294; N 1.195 0.051 1.288; C 0.097 1.352 2.982; C -1.122 1.463 2.349; C 1.229 0.654 2.460; C 2.166 -3.729 2.966; C -2.294 2.139 3.004; C 2.468 0.660 3.325; C -3.191 2.213 -2.437; C -3.986 -0.061 -1.641; C -1.301 -3.652 -1.205; C 0.583 -2.676 -2.596; C 0.933 3.382 -2.110; C 2.177 1.548 -3.338; C 2.266 -2.196 1.175; C 2.363 -0.715 0.835; C -3.036 1.109 -1.394; C -0.637 -2.383 -1.728; C 0.965 1.904 -2.484; H 0.196 1.797 3.971; H 1.128 -4.017 2.711; H 2.304 -3.790 4.053; H 2.860 -4.438 2.472; H -3.133 1.428 3.077; H -2.637 2.977 2.378; H -2.049 2.512 4.007; H 2.803 -0.363 3.542; H 2.275 1.187 4.267; H 3.293 1.179 2.810; H -2.491 3.037 -2.233; H -4.216 2.616 -2.428; H -2.979 1.818 -3.444; H -3.799 -0.501 -2.633; H -5.035 0.273 -1.599; H -3.837 -0.840 -0.879; H -0.585 -4.237 -0.605; H -1.651 -4.281 -2.039; H -2.163 -3.401 -0.570; H 1.045 -1.737 -2.937; H 1.333 -3.244 -2.021; H 0.301 -3.268 -3.481; H 1.836 3.647 -1.538; H 0.889 4.014 -3.012; H 0.052 3.600 -1.488; H 2.178 0.475 -3.582; H 2.171 2.118 -4.281; H 3.106 1.781 -2.794; H 1.281 -2.581 0.854; H 3.057 -2.747 0.622; H 3.306 -0.305 1.234; H 2.416 -0.628 -0.261; H -3.235 1.527 -0.385; H -1.374 -1.806 -2.324; H 0.037 1.652 -3.038"}}}, "doubts": ["Some of these results are doubtful; see the notes after them."], "notes_on_the_results": {"doubts": ["Free TiC17H35NO5 (the monomer) has 1 mode under 15 cm⁻¹ in size. Unless it's only a group's turning, such a mode swings too far in the harmonic model, and each may overstate the pressure two to four times."]}, "run_times": ["r²SCAN single point on a molecule, to choose its spin, in VASP, 6 runs (118 atoms): 136 to 1,085 s each on 32 vCPUs (AMD EPYC, Intel Xeon).", "rev-vdW-DF2 relaxation of a molecule in VASP, 2 runs (118 atoms): 3,664 to 6,526 s each on 32 vCPUs (Intel Xeon).", "rev-vdW-DF2 relaxation of a crystal and its cell in VASP (118 atoms): 2,587 s on 16 vCPUs (Intel Xeon).", "rev-vdW-DF2 force constants of a crystal by finite differences in VASP, 9 runs (236 atoms): 1,919 to 3,435 s each on 32 vCPUs (AMD EPYC).", "phonons and free energies from the force constants, in Phonopy (118 atoms): 5 s on 4 vCPUs (AMD EPYC).", "single points on a crystal, up to r²SCAN+rVV10, in VASP (118 atoms): 803 s on 16 vCPUs (Intel Xeon).", "single points on a crystal, up to PBE0, in VASP (118 atoms): 4,494 s on 32 vCPUs (AMD EPYC).", "rev-vdW-DF2 single point on a molecule in its crystal's shape, in VASP (118 atoms): 514 s on 32 vCPUs (Intel Xeon).", "a search of a molecule's shapes, with the learned potential OrbMol-v2, 4 runs (59 to 118 atoms): 159 to 1,292 s each on 8 vCPUs (AMD EPYC).", "rev-vdW-DF2 force constants of a molecule by finite differences in VASP, 51 runs (118 atoms): 1,650 to 5,146 s each on 32 vCPUs (AMD EPYC, Intel Xeon).", "single points on a molecule, up to r²SCAN+rVV10, in VASP (118 atoms): 917 s on 32 vCPUs (AMD EPYC).", "single points on a molecule, up to PBE0, in VASP (118 atoms): 2,833 s on 32 vCPUs (AMD EPYC).", "r²SCAN single point on a molecule, to choose its spin, in VASP, 2 runs (59 atoms): 89 to 198 s each on 16 vCPUs (AMD EPYC).", "rev-vdW-DF2 relaxation of a molecule in VASP, 3 runs (59 atoms): 2,361 to 4,588 s each on 16 vCPUs (AMD EPYC).", "rev-vdW-DF2 force constants of a molecule by finite differences in VASP, 12 runs (59 atoms): 2,110 to 3,247 s each on 16 vCPUs (AMD EPYC, Intel Xeon).", "single points on a molecule, up to r²SCAN+rVV10, in VASP (59 atoms): 812 s on 16 vCPUs (Intel Xeon).", "single points on a molecule, up to PBE0, in VASP (59 atoms): 757 s on 16 vCPUs (AMD EPYC)."]}